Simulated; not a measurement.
{"formula": "SrCaNi(PO4)2", "space_group": "P-1", "property": "Bader charges", "method": {"name": "r²SCAN+U (U = 2.4 eV on Ni), with Bader's analysis of the density", "program": "our DFT code", "known_error": "In our tests on over 100 crystals, our DFT code's and VASP's mean charges of an element differed by 0.01 e in the median, and by about 0.3 e at most, in perchlorates, where our DFT code's match a calculation with all the electrons."}, "notes": ["Sites are numbered by element in the order of the structure's list, and are given only where an element's atoms differ by 0.05 e or more.", "A Bader charge is not an oxidation state: in a salt it's usually smaller, and in an alloy it also counts how the atoms share the space.", "Our own script averages the atoms' charges, and gives any maximum of the density on a bond between two like atoms of a non-metal or metalloid to those atoms.", "The remaining notes are on the crystal's structure and ground state.", "In our tests on oxides of divalent Mn or Ni, the gap in r²SCAN with a U was mostly too narrow, by up to 1.8 eV.", "r²SCAN+U can choose the wrong magnetic order, or give one to a crystal that really has none."], "values": {"mean_charges_e": {"Sr": 1.71, "Ca": 1.62, "Ni": 1.4, "P": 3.86, "O": -1.56}, "charges_of_unlike_sites_e": {"O1": -1.54, "O2": -1.58, "O3": -1.53, "O4": -1.54, "O5": -1.58, "O6": -1.58, "O7": -1.55, "O8": -1.56}, "mean_basin_volumes_Å3": {"Sr": 17.2, "Ca": 11.5, "Ni": 9.5, "P": 2.8, "O": 14.8}}, "structure": {"cell": {"a": 5.627, "b": 6.855, "c": 9.312, "alpha": 109.12, "beta": 101.34, "gamma": 98.41}, "sites": [["Sr", "2i", 0.23, 0.1931, 0.4343], ["Ca", "2i", 0.5139, 0.4238, 0.164], ["Ni", "2i", 0.1425, 0.852, 0.0585], ["P", "2i", 0.1134, 0.5827, 0.2746], ["P", "2i", 0.3434, 0.0339, 0.7998], ["O", "2i", 0.0838, 0.4095, 0.1109], ["O", "2i", 0.1094, 0.4578, 0.6596], ["O", "2i", 0.1335, 0.9666, 0.8737], ["O", "2i", 0.1452, 0.7997, 0.2578], ["O", "2i", 0.2353, 0.0048, 0.6301], ["O", "2i", 0.3541, 0.5664, 0.3797], ["O", "2i", 0.4557, 0.0999, 0.1906], ["O", "2i", 0.4887, 0.2646, 0.905]], "relaxed_in": "r²SCAN+U (U = 2.4 eV on Ni)", "starting_structure": "a calculated one from the Materials Project"}, "ground_state": {"method": "r²SCAN+U", "program": "our DFT code", "energy_above_hull_meV_per_atom": 22, "magnetic_order": "antiferromagnetic"}, "run_times": {"this_property": ["Our DFT code, r²SCAN+U single point with Bader charges (52 atoms, 80 k-points, spin-polarised): 2.5 min on 16 vCPUs (AMD EPYC)."]}}